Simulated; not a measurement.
{"formula": "YMgZn2Ga2", "space_group": "P-3m1", "property": "electric field gradients and quadrupole couplings", "method": {"name": "r²SCAN", "program": "dft", "known_error": "In our tests on 74 crystals, 83 quadrupole couplings of various elements lay typically 10% from the measured ones, and within 25% four times in five, though small ones can be far off."}, "notes": ["The gradients are for atoms at rest. Vzz is the tensor's principal value of largest size. A coupling is the size of eQVzz/h, for the isotope's tabulated quadrupole moment Q (Stone, IAEA, INDC(NDS)-0833, 2021)."], "caution": "Some of these results are doubtful; see the notes after them.", "structure": {"cell": {"a": 4.311, "c": 6.855}, "sites": [["Y", "1a", 0, 0, 0], ["Mg", "1b", 0, 0, 0.5], ["Zn", "2d", "1/3", "2/3", 0.2764], ["Ga", "2d", "1/3", "2/3", 0.7423]], "relaxed_in": "r²SCAN", "starting_structure": "a calculated one from the Alexandria database"}, "values": {"sites": {"Y": {"Vzz_1e21_V_per_m2": 0.58, "asymmetry": 0.0}, "Mg": {"Vzz_1e21_V_per_m2": -0.41, "asymmetry": 0.0, "isotope": "25Mg", "quadrupole_coupling_size_MHz": 1.97, "highest_NQR_line_MHz": 0.59}, "Zn": {"Vzz_1e21_V_per_m2": 5.93, "asymmetry": 0.0, "isotope": "67Zn", "quadrupole_coupling_size_MHz": 17.5, "highest_NQR_line_MHz": 5.24}, "Ga": {"Vzz_1e21_V_per_m2": 8.6, "asymmetry": 0.0, "Vzz_axis": "along c", "isotope": "69Ga", "quadrupole_coupling_size_MHz": 35.6, "highest_NQR_line_MHz": 17.8}}}, "ground_state": {"method": "r²SCAN", "program": "dft", "energy_above_hull_meV_per_atom": 15, "magnetic_order": "none"}, "notes_on_the_results": {"notes": ["By Löwdin's projections, Ga's p orbital along the axis of Vzz holds 0.99 electrons, and the two across it 1.14 each on average. These counts move charge from anions to cations, so they compare only between sites with like neighbours, and to about 0.03 electron. In our tests an imbalance of under 0.2 electron followed the gradient poorly.", "At Y, Mg and Zn, a coarser mesh of k-points may change the gradient by up to a quarter, or by 0.04 × 10²¹ V/m² where it is small."]}, "run_times": {"this_property": ["r²SCAN single point with electric field gradients (6 atoms, 4,356 k-points): 17 s on 16 vCPUs (AMD EPYC).", "r²SCAN single point with electric field gradients (6 atoms, 2,250 k-points): 29 s on 4 vCPUs (AMD EPYC).", "r²SCAN single point (6 atoms, 972 k-points): 18 s on 4 vCPUs (AMD EPYC).", "Together these used 7.7 vCPU-minutes."]}}